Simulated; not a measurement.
{"material": "amorphous Zr₆₇Ti₂₁Hf₁₂ oxide", "nominal_atomic_percent": {"Hf": 4.0, "O": 66.67, "Ti": 7.0, "Zr": 22.33}, "how_its_cells_were_made": "The learned potential PET-MAD-S 1.6 cooled 6 melts of about 100 atoms (starting temperature 3400 to 3900 K) at 75 to 240 K/ps, with its pressure corrected to DFT's, to 45% of their starting temperature, and then to 300 K in a few ps. VASP, in r²SCAN+rVV10 without spin, then relaxed each glass's atoms and volume at 0 K. Springs kept the hot anions from pairing. So fast a quench leaves more disorder than a real glass has, and the composition may really crystallise or unmix.", "cell": "Number 3 of 6. One cell's values scatter about the glass's.", "atoms_in_the_cell": {"Hf": 4, "O": 68, "Ti": 7, "Zr": 23}, "structure": {"method": "A learned potential's quench, last relaxed in r²SCAN+rVV10 by our DFT code.", "cubic_cell_side_angstrom": 10.746, "positions_angstrom": {"Hf": [[9.5, 3.29, 2.43], [2.01, 7.37, 3.95], [7.35, 6.33, 4.79], [9.6, 1.08, 7.56]], "O": [[3.12, 7.44, 8.06], [7.61, 3.08, 1.74], [2.48, 6.4, 5.68], [3.15, 8.97, 5.18], [5.59, 10.12, 8.47], [9.67, 9.13, 2.42], [4.3, 0.8, 4.85], [8.27, 9.23, 10.61], [4.26, 2.31, 10.1], [5.62, 10.74, 2.59], [2.93, 1.97, 7.5], [3.19, 1.31, 2.2], [9.27, 1.12, 9.6], [1.32, 2.09, 9.73], [3.01, 10.01, 8.21], [0.76, 4.89, 10.13], [6.31, 7.99, 3.89], [7.42, 7.88, 1.7], [10.08, 2.81, 4.35], [10.17, 5.26, 5.6], [0.77, 0.51, 3.44], [0.84, 5.35, 7.64], [2.0, 2.71, 4.73], [9.56, 3.11, 0.22], [7.83, 10.29, 3.84], [1.74, 5.17, 3.57], [3.96, 10.63, 10.57], [8.93, 7.02, 3.79], [5.14, 2.96, 1.47], [7.87, 5.21, 6.51], [2.63, 7.86, 10.59], [8.4, 10.16, 7.82], [5.9, 9.67, 5.73], [0.74, 7.27, 2.35], [10.72, 7.57, 10.57], [6.98, 3.05, 9.63], [5.5, 2.04, 7.33], [2.48, 9.15, 2.65], [3.98, 7.24, 3.48], [0.22, 2.64, 6.93], [5.51, 4.98, 8.66], [6.54, 2.06, 4.49], [3.18, 4.7, 1.13], [0.55, 8.46, 5.07], [9.94, 5.08, 1.85], [8.5, 6.16, 0.19], [8.3, 2.57, 6.81], [8.1, 4.29, 4.07], [5.56, 6.99, 6.17], [9.08, 1.0, 1.54], [2.96, 4.18, 6.71], [8.33, 7.93, 5.98], [3.07, 4.99, 9.12], [6.17, 5.57, 3.27], [0.72, 2.7, 1.89], [5.34, 8.4, 0.43], [4.22, 3.53, 3.85], [9.81, 0.27, 5.62], [5.81, 7.64, 8.7], [1.78, 0.23, 5.76], [5.8, 5.85, 0.54], [6.63, 0.72, 0.45], [0.4, 10.16, 0.02], [9.16, 4.92, 8.72], [5.4, 4.33, 6.14], [0.26, 10.39, 7.97], [8.42, 7.64, 8.59], [0.32, 7.84, 8.0]], "Ti": [[6.13, 0.32, 4.32], [7.84, 2.03, 0.04], [9.75, 4.84, 10.47], [4.66, 1.13, 1.01], [4.88, 8.19, 5.01], [9.03, 3.77, 5.57], [0.49, 1.34, 4.98]], "Zr": [[1.3, 8.71, 1.07], [2.72, 0.0, 3.84], [4.14, 2.66, 5.79], [7.78, 10.13, 1.74], [4.23, 8.77, 9.47], [1.7, 9.26, 6.91], [4.15, 5.74, 7.32], [9.82, 9.2, 9.26], [6.16, 3.56, 3.14], [4.64, 4.32, 10.57], [1.56, 6.58, 9.29], [6.91, 8.92, 7.41], [0.13, 1.39, 0.36], [1.4, 4.66, 5.47], [9.61, 6.3, 7.38], [7.09, 7.44, 10.32], [4.23, 0.94, 8.62], [9.42, 9.08, 4.5], [6.7, 3.67, 7.65], [5.47, 7.17, 2.11], [9.42, 7.08, 1.84], [2.57, 3.5, 2.58], [1.67, 3.42, 8.36]]}}, "density": {"method": "The volume that VASP's r²SCAN+rVV10 gave after the learned potential's quench.", "known_error": "It was 4% from the measured density (root mean square) in 45 oxide glasses and dense films.", "g_per_cm3": 5.67}, "thermal_conductivity": {"method": "Calculated by the harmonic theory of Allen and Feldman, in r²SCAN+rVV10 without spin, by our plane-wave PAW DFT code. That relaxed the cell's atoms again at its volume, to 0.003 eV/Å, and found its force constants by perturbation theory, at 500 eV and Γ. They were interpolated to 4×4×4 wavevectors, with the long-ranged forces of the Born charges. A mode's diffusivity sums its couplings to the others by the heat flux, and we gave that sum's delta function a Gaussian's standard deviation of 1.1 meV, which is four spacings of the lower half of the modes. The modes have Bose–Einstein statistics, and the structure is frozen at every temperature. Anharmonicity, the long free paths of sound waves, any electrons' heat and a film's interfaces are left out.", "known_error": "It usually reads low, and it failed its check on films. For about 55 bulk oxide glasses at room temperature, it gave a median 0.8 of the measured value, and 0.65 to 1.1 for eight in ten. About a quarter of those were measured as diffusivities, which we multiplied by our own heat capacities. For 19 oxide and nitride films the median was 0.8 too, but that range was 0.5 to 1.6, and it predicted the changes between one laboratory's films no better than assuming none. In–Zn and In–Ga–Zn oxides read 0.45 to 0.75, and no oxide of Hf or Zr could be checked. Other temperatures are nearly unchecked, and the cold values can be much lower still, as Si₃N₄'s was at 100 K.", "at_300_k_w_per_m_k": 1.02, "along_x_y_and_z_at_300_k_w_per_m_k": [1.01, 1.01, 1.05], "by_temperature_w_per_m_k": {"100 K": 0.474, "150 K": 0.685, "200 K": 0.839, "250 K": 0.947, "300 K": 1.02, "400 K": 1.12, "500 K": 1.17, "600 K": 1.2}}, "dielectric_response": {"method": "Perturbation theory in r²SCAN+rVV10 by our DFT code, on a shifted 2×2×2 mesh, with the ions' part from the harmonic modes at Γ. One soft mode can dominate that part in a cell.", "known_error": "These weren't themselves checked against measurements. In 356 oxide cells both constants were a median 2% above those of a method in VASP, whose static constant erred by about 25% against measured oxides. That one was 1.6 to 1.8 times too high for five of nine films with much La or Zr, and only 0.4 to 0.6 of the four highest measured constants, those of Nb₂O₅, SrTa₂O₆, LaLuO₃ and a bismuth borate.", "electronic_dielectric_constant": 4.83, "static_dielectric_constant": 24.7, "mean_born_charges_e": {"Hf": 5.21, "O": -2.58, "Ti": 4.76, "Zr": 5.27}}, "notes_on_the_results": {"remarks": ["1 of the 6 melts showed Bragg peaks at first, and ended amorphous only when cooled again, faster."]}, "run_times": ["r²SCAN+rVV10 relaxation, perturbation theory with a field and Allen–Feldman sums in our DFT code (102 atoms): 718 s on 16 vCPUs (AMD EPYC)."]}